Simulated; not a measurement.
{"material": "amorphous Si at 2.378 g/cm³", "nominal_atomic_percent": {"Si": 100.0}, "how_its_cells_were_made": "Learned potentials (NEPs) cooled 6 melts of about 100 atoms (starting temperature 1700 to 2000 K) at 1.5 to 6.8 K/ps, at the stated density. Of several coolings of each, the amorphous one of lowest energy was annealed by the learned potential PET-MAD. The amorphous ones were 6 from NEP89. VASP, in r²SCAN+rVV10 without spin, then relaxed each glass's atoms at 0 K. Springs hindered gas molecules from forming while it was hot. The density is an input. So fast a quench leaves far more dangling bonds than a real film has, and the composition may really crystallise or unmix.", "cells": 6, "density": {"method": "It's an input.", "g_per_cm3": 2.38}, "pressure": {"method": "The static pressure at that density, in r²SCAN+rVV10 by our DFT code.", "known_error": "It was within 1.5 GPa of VASP's in 19 films. It depends on the quench, and isn't a prediction of a deposited film's stress.", "gpa": 2.1}, "thermal_conductivity": {"method": "Calculated by the harmonic theory of Allen and Feldman, in r²SCAN+rVV10 without spin, by our plane-wave PAW DFT code. That relaxed each cell's atoms again at its volume, to 0.003 eV/Å, and found its force constants by perturbation theory, at 500 eV and the k-point (¼, ¼, ¼). They were interpolated to 4×4×4 wavevectors, with the long-ranged forces of the Born charges. Those forces are left out in cells 1, 2, 3 and 5, where the filled and empty levels at that k-point, which may be a defect's, lie within 0.5 eV, and the levels there are smeared by 0.05 eV. A mode's diffusivity sums its couplings to the others by the heat flux, and we gave that sum's delta function a Gaussian's standard deviation of 1.1 to 1.2 meV, which is four spacings of the lower half of the modes. The modes have Bose–Einstein statistics, and the structure is frozen at every temperature. Anharmonicity, the long free paths of sound waves, any electrons' heat and a film's interfaces are left out.", "known_error": "It failed its check, and can read far too low. For 17 films of silicon nitride, silicon and carbon at room temperature, it gave a median 0.7 of the measured value, and 0.4 to 1.0 for eight in ten. It told them apart no better than one constant does. Hydrogenated silicon came out at a third of the measured value, and a bulk diamond-like carbon at under a tenth. Three carbon films read 0.8 to 1.5 at room temperature, and 0.4 to 0.9 at 100 K.", "numerical_tests": "In tests on ten networks' cells, more k-points moved the value at 300 K by 1% or less, and the Born charges' forces by up to 3%. Twice the atoms raised silicon's by 11%. VASP's force constants, with our own sum, agreed within about 1% in one cell.", "cautions": ["Some of these results are doubtful; see the notes after them."], "at_300_k_w_per_m_k": 0.924, "its_standard_error_over_the_cells": 0.02, "by_cell_at_300_k_w_per_m_k": {"1": 0.905, "2": 0.906, "3": 0.885, "4": 0.92, "5": 1.01, "6": 0.919}, "thermal_diffusivity_at_300_k_mm2_per_s": 0.543, "by_temperature_w_per_m_k": {"100 K": 0.542, "150 K": 0.724, "200 K": 0.826, "250 K": 0.887, "300 K": 0.924, "400 K": 0.966, "500 K": 0.986, "600 K": 0.998}, "notes_on_the_results": {"cautions": ["In every cell, halving or doubling the Gaussian changes the value at 300 K by 15 to 19%.", "In every cell, halving or doubling the Gaussian changes the value at 100 K by 20 to 24%."]}}, "minimum_thermal_conductivity": {"method": "Cahill and Pohl's formula, for comparison, with the speeds of sound from Voigt's averages of VASP's r²SCAN+rVV10 elastic constants. For those a learned potential proposed how the ions follow a strain.", "known_error": "For 17 films, the value at 300 K was a median 0.75 of the measured one, and 0.55 to 1.5 for eight in ten. It told them apart no better than one constant does.", "longitudinal_and_transverse_speeds_km_per_s": [8.12, 4.63], "at_300_k_w_per_m_k": 1.1, "at_high_temperature_w_per_m_k": 1.3}, "thermodynamics": {"method": "Our harmonic sums over the same r²SCAN+rVV10 modes of our DFT code, at constant volume.", "known_error": "They weren't checked against measurements. They leave out anharmonicity, expansion, the glass transition and the configurational entropy.", "heat_capacity_j_per_g_k": {"100 K": 0.289, "150 K": 0.452, "200 K": 0.575, "250 K": 0.658, "300 K": 0.715, "400 K": 0.782, "500 K": 0.817, "600 K": 0.838}, "vibrational_entropy_at_300_k_j_per_k_and_mole_of_atoms": 20.4, "zero_point_energy_mev_per_atom": 59.6}, "vibrations": {"method": "Our sums over the same harmonic r²SCAN+rVV10 modes and Allen–Feldman diffusivities of our DFT code, with the cells pooled. A participation ratio is 1 where all atoms share a mode's energy equally.", "known_error": "They weren't checked against measurements. In four cells of various glasses, VASP's wavenumbers agreed within about 5 cm⁻¹ (root mean square). So small a cell describes the lowest band poorly, and overstates a localised mode's participation ratio.", "columns": ["per cent of the modes", "their mean diffusivity in mm²/s", "per cent of the conductivity at 300 K", "their mean participation ratio at Γ", "per cent of the infrared intensity at Γ, by the Born charges of cells 4 and 6"], "by_wavenumber_per_cm": {"0 to 50": [0.4, 4.67, 4.2, 0.04, 0.0], "50 to 100": [3.7, 1.474, 12.2, 0.53, 1.6], "100 to 150": [14.7, 0.674, 21.9, 0.61, 8.4], "150 to 200": [15.7, 0.574, 19.4, 0.59, 8.8], "200 to 250": [3.0, 2.114, 13.3, 0.51, 4.6], "250 to 300": [6.0, 0.873, 10.4, 0.55, 10.0], "300 to 350": [7.3, 0.486, 6.7, 0.52, 11.5], "350 to 400": [8.8, 0.332, 5.2, 0.49, 13.1], "400 to 450": [12.3, 0.181, 3.6, 0.45, 13.0], "450 to 500": [17.3, 0.095, 2.5, 0.38, 18.1], "500 to 550": [10.0, 0.04, 0.6, 0.19, 10.2], "550 to 600": [0.8, 0.013, 0.0, 0.06, 0.6]}}, "run_times": ["r²SCAN+rVV10 relaxation, perturbation theory and Allen–Feldman sums in our DFT code, 4 runs (100 atoms): 1,313 to 1,389 s each on 16 vCPUs (AMD EPYC).", "r²SCAN+rVV10 relaxation, perturbation theory with a field and Allen–Feldman sums in our DFT code, 2 runs (100 atoms): 1,427 to 1,527 s each on 16 vCPUs (AMD EPYC)."]}